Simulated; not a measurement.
{"formula": "AlVO4", "space_group": "P-1", "property": "point defect", "of": {"defect": "Si on V's site", "site": ["V", "2i", 0.196, 0.1002, 0.8438]}, "method": {"name": "HSE06 supercell at one k-point, with the atoms held where r²SCAN left them after a search in PBEsol, and corrected for its size", "program": "VASP 6.6.1, with our DFT code for the band gap and the permittivities, and pydefect 0.10.1 for the correction", "known_error": "Only two deep acceptors' levels were checked, which were 0.06 and 0.13 eV deeper than measured; it binds localised holes less deeply than our study in r²SCAN, by up to 2 eV in the widest gaps."}, "notes": ["This Si has no valence electron left to give once the defect's charge is −1, so at +1 the further holes are on the host's atoms, some of which may have formed a new bond. Only the nearest neighbours are listed, so longer bonds may be left out.", "The remaining notes are on the crystal's structure and ground state.", "In our tests on thirteen oxides of pentavalent V, the gap in r²SCAN was from 13% narrower than the measured one to 30% wider, and more often wider."], "caution": "Some of these results are doubtful; see the notes after them.", "values": {"host_band_gap_eV": 4.72, "stable_charges": [1, 0, -1], "further_charges_may_be_stable": true, "transition_levels": [{"charges": "+1/0", "above_valence_band_eV": 0.55, "below_conduction_band_eV": 4.16}, {"charges": "0/-1", "above_valence_band_eV": 1.28, "below_conduction_band_eV": 3.44}]}, "structure": {"cell": {"a": 6.523, "b": 7.744, "c": 9.12, "alpha": 96.21, "beta": 107.21, "gamma": 101.43}, "sites": [["Al", "2i", 0.0372, 0.1926, 0.4924], ["Al", "2i", 0.2509, 0.8003, 0.0918], ["Al", "2i", 0.4609, 0.383, 0.7101], ["V", "2i", 0.0029, 0.4963, 0.7552], ["V", "2i", 0.196, 0.1002, 0.8438], ["V", "2i", 0.4831, 0.1997, 0.3751], ["O", "2i", 0.0426, 0.2007, 0.9255], ["O", "2i", 0.0492, 0.0233, 0.6427], ["O", "2i", 0.0492, 0.349, 0.3522], ["O", "2i", 0.1553, 0.3684, 0.6741], ["O", "2i", 0.1594, 0.5976, 0.9319], ["O", "2i", 0.2486, 0.6353, 0.2365], ["O", "2i", 0.2529, 0.7972, 0.5326], ["O", "2i", 0.2577, 0.935, 0.9342], ["O", "2i", 0.3546, 0.2267, 0.5239], ["O", "2i", 0.3582, 0.0093, 0.246], ["O", "2i", 0.4562, 0.2427, 0.8612], ["O", "2i", 0.4778, 0.3818, 0.2852]], "relaxed_in": "r²SCAN", "starting_structure": "a calculated one from the Materials Project"}, "ground_state": {"method": "r²SCAN", "program": "our DFT code", "energy_above_hull_meV_per_atom": 0, "magnetic_order": "none"}, "notes_on_the_results": {"notes": ["Charges from +3 to −1 were calculated, in a supercell of 108 atoms whose images lie 10.7 Å apart. There, at one mean-value k-point, away from Γ, VASP relaxed 22 defect structures with PBEsol, and then, with r²SCAN, the best at each charge that the defect held. A relaxation stops, often at its first step in the second functional, once it is predicted to gain under 4 meV more in the first or 8 meV in the second, and that gain is counted. One that runs out of steps may have up to 50 meV left. The size correction (after Kumagai and Oba) uses a static permittivity of 7.8 to 9.4 by axis. Of three sites it is on the one that is lowest at a charge of −1, by 0.11 and 0.43 eV in PBEsol. Its other charges were started only there, and on another site its levels may differ.", "VASP then ran HSE06 on four of the defect's structures and on the perfect cell, with the atoms held. Those are the states that were stable in r²SCAN or might become so, and the hybrid hasn't tested any other charge. The valence-band top is the perfect cell's highest level, moved by r²SCAN's step from its k-point to the true top, and the gap of 4.7 eV is HSE06's by our DFT code.", "As the Fermi level rises through the gap, the defect's charge goes from +1 to 0, then −1. (+1/0) lies 0.55 eV above the valence-band top and 4.16 eV below the conduction-band bottom. (0/−1) lies 1.28 eV above the valence-band top and 3.44 eV below the conduction-band bottom.", "Counting from the valence-band top, the study from r²SCAN's energies, in the same gap, has (0/−1) at 1.87 eV. That study's energy at a charge of 0 isn't plain r²SCAN's, whose self-interaction tends to spread a carrier. The trapped hole's energy is taken from its orbital, as calculated in the same structure without that carrier.", "At a charge of −1, it has 4 O at 1.59 to 1.70 Å, where V had 4 O at 1.65 to 1.78 Å. At a charge of 0, with one unpaired electron and 84% of the atoms' spin on two O, it has 4 O at 1.60 to 1.65 Å, where V had 4 O at 1.65 to 1.78 Å. At a charge of +1, it has 5 O at 1.62 to 1.87 Å, where V had 4 O at 1.65 to 1.78 Å, and lies 0.5 Å off the site, and one O atom has moved 1.0 Å off its site.", "At a charge of 0, HSE06 leaves a force of 0.8 eV/Å, net of any in the perfect cell, on an atom, so that state might gain up to some tenths of an eV by relaxing. With self-interaction taken out, the study in r²SCAN traps a hole 1.87 eV from the valence-band top, at a charge of 0. Methods can differ by half an eV or more on such a carrier, even on one structure.", "No starting structure put a second hole into the first one's distortion, so a state with two may lie lower than any here, which would deepen its level or add one.", "In the study in r²SCAN, the last hole at a charge of +1 is bound hardly more deeply, if at all, than one that traps itself in the perfect crystal, which gains 0.53 eV with its self-interaction avoided. So it may belong or pass to the host, and that charge may not be stable. In such a compound of V, HSE06's gap may be too wide as well as too narrow, and the levels' depths err with it."]}, "run_times": {"this_property": ["Our DFT code, r²SCAN single point (36 atoms, 24 k-points): 8 s on 16 vCPUs (AMD EPYC).", "Our DFT code, HSE06 single point with band energies (36 atoms, 12 k-points, bands at 4 k-points): 3.2 min on 16 vCPUs (AMD EPYC).", "Our DFT code, r²SCAN single point with band energies (36 atoms, 60 k-points, bands at 4 k-points): 13 s on 16 vCPUs (AMD EPYC).", "Our DFT code, r²SCAN DFPT Γ-point phonons, permittivity and Born charges with their ground state (36 atoms, 24 k-points, further k-points of its own for the field's response): 1.7 min on 16 vCPUs (AMD EPYC).", "pydefect, finite-size charge corrections, 33 runs: 2 to 5 s each on 4 vCPUs, summing to 84 s.", "Its runs, timed or not, include those on the perfect crystal, and the semilocal search for the defect's structures."]}}